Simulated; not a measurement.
{"formula": "KGaCl4", "space_group": "Pnma", "property": "band gap under pressure", "method": {"name": "r²SCAN+rVV10, from cells of slightly less and more volume with the shape and atoms relaxed, at 0 K", "program": "dft", "known_error": "In our tests of r²SCAN on nine mostly stiff crystals without moments, the gap's dE/d ln V was on average 1.0 eV from the measured one and its dE/dP 7 meV per GPa, though a soft crystal's error per GPa can be many times that."}, "notes": ["The remaining notes are on the crystal's structure and ground state.", "The gap of a halide in r²SCAN+rVV10 is typically 25 to 35% too narrow, by our tests."], "caution": "Some of these results are doubtful; see the notes after them.", "structure": {"cell": {"a": 10.29, "b": 7.007, "c": 9.411}, "sites": [["K", "4c", 0.1975, 0.25, 0.218], ["Ga", "4c", 0.0587, 0.25, 0.6851], ["Cl", "4c", 0.2378, 0.25, 0.5621], ["Cl", "4c", 0.3855, 0.25, 0.9476], ["Cl", "8d", 0.0583, 0.5018, 0.8218]], "relaxed_in": "r²SCAN+rVV10", "starting_structure": "a calculated one from the Materials Cloud three-dimensional crystals database, as copied in the data set Massive Atomic Diversity"}, "values": {"gap_slope_with_pressure_meV_per_GPa": 21.2, "gap_slope_with_log_volume_eV": -0.31, "least_direct_gap_slope_with_log_volume_eV": -0.31, "hydrostatic_bulk_modulus_GPa": 14.8}, "ground_state": {"method": "r²SCAN+rVV10", "program": "dft", "energy_above_hull_meV_per_atom": 9, "band_gap_eV": 5.12, "magnetic_order": "none"}, "notes_on_the_results": {"notes": ["With 2% less and more volume (steps of 0.02 in ln V), and the shape and atoms relaxed, the pressure changes by +0.32 and −0.28 GPa, which is a bulk modulus of 14.8 GPa. Each 1% of volume changes a by 0.27%, b by 0.33% and c by 0.40%.", "The r²SCAN+rVV10 gap changes by +7 meV when squeezed and by −6 meV when stretched, so dE/d ln V is −0.31 eV and dE/dP is 21.2 meV per GPa.", "The gap stays direct, so the least direct gap has nearly the same slope.", "A small strain leads to a lower energy, so the structure may be unstable, and these results are for it with its symmetry kept.", "A slope of under 1 eV in the volume is within the method's error, so even its sign is unsure.", "The remaining notes are on the crystal's structure and ground state.", "The crystal lies 9 meV per atom above another structure of this formula, a measured one (COD 2201772) in space group P2_1/c."]}, "run_times": {"this_property": ["r²SCAN+rVV10 relaxation in a fixed cell, 6 runs (24 atoms, 60 k-points): from 16 s (3 steps) to 38 s (4 steps) on 16 vCPUs, summing to 2.6 min.", "r²SCAN+rVV10 single point with band energies, 3 runs (24 atoms, 16 k-points): from 14 s (bands at 48 k-points) to 33 s (bands at 19 k-points) on 16 vCPUs, summing to 66 s.", "Together these used 59 vCPU-minutes."]}}